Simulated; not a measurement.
{"formula": "Sr2Pt7AlAs3", "space_group": "I-4m2", "property": "optical response and colour of a metal", "method": {"name": "r²SCAN", "program": "dft", "known_error": "In our tests on 21 metals, its reflectance near 633 nm missed the measured one by 4 percentage points in the median, but by 19 to 28 in copper, TiN and AuAl₂, and in an earlier test by 38 in VN."}, "notes": ["The spectrum is that of independent particles, without local fields or spin–orbit coupling. The free electrons' damping isn't calculated, but taken as 0.1 eV. The transitions between bands are smeared by 0.1 eV, and their lifetimes, which would smooth peaks and dips, are left out.", "A reflectance is a flat surface's at normal incidence, and the colour is that of its mirror reflection in daylight. They and ε are means over polarisations. The film is free-standing and has that mean ε, and the sunlight is AM1.5G. The sphere is far smaller than the wavelength, and a value for a range is a mean over photon energy.", "The lowest plasmon is taken as the first energy at which ε₁ rises through zero with an ε₂ under 2, or under 5 if that zero is sharp. The strongest peak of energy loss can lie far higher. Over 8 eV ε₁ often grazes zero, so the plasmon can be many eV wide, and another zero could have counted. Its energy hasn't been tested against measurement."], "structure": {"cell": {"a": 4.152, "c": 28.026}, "sites": [["Sr", "4e", 0, 0, 0.337], ["Pt", "2a", 0, 0, 0], ["Pt", "4e", 0, 0, 0.2037], ["Pt", "4f", 0, 0.5, 0.0639], ["Pt", "4f", 0, 0.5, 0.566], ["Al", "2b", 0, 0, 0.5], ["As", "2c", 0, 0.5, 0.25], ["As", "4e", 0, 0, 0.1166]], "relaxed_in": "r²SCAN", "starting_structure": "a calculated one, made by putting other elements into a structure from the Materials Project or the Crystallography Open Database and relaxing it with the learned potential PET-OMat"}, "values": {"unscreened_plasma_energy_of_free_electrons_eV": 2.38, "least_unscreened_plasma_energy_over_polarisations_eV": 1.29, "polarisation_of_plasmon_and_onset": "across c", "lowest_plasmon_eV": 15.16, "interband_onset_eV": null, "reflectance_percent": {"450 nm": 45, "550 nm": 52, "633 nm": 53, "650 nm": 53}, "permittivity_at_633_nm": {"ε1": -0.4, "ε2": 19}, "interband_ε2": {"0.5 eV": 59, "0.75 eV": 44, "1 eV": 32, "1.25 eV": 33, "1.5 eV": 29, "2 eV": 19, "3 eV": 10, "5 eV": 6.8}, "plasmonic_quality_−ε1/ε2_at_633_nm": 0.02, "colour_CIELAB": {"L*": 77, "a*": 0, "b*": 6, "C*": 6}, "sunlight_absorbed_by_an_opaque_piece_percent": 44, "daylight_through_a_10_nm_film_percent": 27, "width_of_hyperbolic_range_eV": 0.0, "absorption_of_a_small_sphere_in_water_um2_per_um3": {"400 to 700 nm": 19, "700 to 1350 nm": 5.1}, "mean_interband_ε2_from_800_to_2500_nm": 37}, "ground_state": {"method": "r²SCAN", "program": "dft", "energy_above_hull_meV_per_atom": 27, "magnetic_order": "none"}, "notes_on_the_results": {"notes": ["The free electrons' plasma energy is 2.38 eV (2.8 across c and 1.3 along c). The plasmon is given for light polarised across c, where the crystal conducts best. That polarisation's ε₁ first rises through zero at 1.33 eV, but with an ε₂ of 25 that is too damped to count as a plasmon. The lowest zero that is sharp, or has little loss, is the plasmon at 15.16 eV.", "For light polarised across c, the ε₂ of the transitions between bands is already over 1 at 0.3 eV, the lowest energy that is looked at, so no onset is given. A clear window, in which it stays under 1 just above the plasmon, is looked for only where the plasmon lies under 5 eV.", "At 633 nm, by axis, ε is −0.51 + 14i across c and −0.19 + 30i along c. Depending on the polarisation, it reflects 49% across c and 60% along c, a contrast of 11 points.", "The absorption of a small sphere of it in water has no strong, clear peak between 0.5 and 5 eV, but rises to 57 μm² per μm³ by 5 eV. The sphere's plasmon needs ε₁ near −3.5 and a small ε₂.", "From 2.65 eV to 5.22 eV, ε₁ is negative for one polarisation and positive for another, and that is the widest of several such stretches. But to count as hyperbolic it has to be larger in size than ε₂ in both, and no such range is 0.05 eV wide. Within that stretch it comes nearest at 3.44 eV, where ε is 1.9 + 7.9i across c and −2.2 + 9.8i along c."]}, "run_times": {"this_property": ["r²SCAN single point with independent-particle optics (13 atoms, 256 k-points, 116 empty bands, k·p interpolation between the k-points): 63 min on 4 vCPUs (AMD EPYC)."]}}